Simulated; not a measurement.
{"formula": "Sc6PdIn5", "space_group": "Cmmm", "property": "plasma frequency and Fermi velocity", "method": {"name": "r²SCAN", "program": "The DFT code and BoltzTraP2 26.3.1", "known_error": "In our tests on 28 metals, its plasma frequencies missed the measured ones by 13% in the median and were mostly too high, most of all in the magnets Fe and FeSn, at 1.7 and 2.6 times the measured."}, "notes": ["BoltzTraP2 interpolated the bands from 972 irreducible k-points. The sums over the Fermi surface are at 300 K, without spin–orbit coupling. The plasma frequency is Drude's, unscreened. All electrons are taken to have one mean free path λ, which isn't calculated. Correlations that make electrons heavier are left out.", "These are the figures of the magnetic order that is given, and can change much with that order."], "caution": "The crystal's structure or ground state is in some doubt; see the notes after the results.", "values": {"plasma_frequency_eV": 3.07, "rms_fermi_velocity_1e5_m_per_s": 3.48, "resistivity_times_mean_free_path_1e-16_ohm_m2": 20.4, "lowest_plasma_frequency_eV": 2.95, "highest_plasma_frequency_eV": 3.2, "resistivity_times_mean_free_path_along_best_axis_1e-16_ohm_m2": 19.2, "resistivity_times_mean_free_path_along_worst_axis_1e-16_ohm_m2": 22.7}, "structure": {"cell": {"a": 4.528, "b": 13.628, "c": 8.36}, "sites": [["Sc", "4k", 0, 0, 0.2402], ["Sc", "8n", 0, 0.3352, 0.2433], ["Pd", "2b", 0.5, 0, 0], ["In", "2c", 0.5, 0, 0.5], ["In", "4i", 0, 0.1613, 0], ["In", "4j", 0, 0.1669, 0.5]], "relaxed_in": "r²SCAN", "starting_structure": "a calculated one from the Alexandria database"}, "ground_state": {"method": "r²SCAN", "program": "dft", "energy_above_hull_meV_per_atom": 60, "magnetic_order": "antiferromagnetic", "kind_of_order_is_decided_in_this_method": false}, "notes_on_the_results": {"notes": ["The plasma frequency is 3.20 eV along a, 3.07 along c and 2.95 along b, with a root mean square of 3.07. On their own k-mesh, these sums have 0.64 states per eV and atom at the Fermi level.", "The resistivity times λ is 19.2 × 10⁻¹⁶ Ω m² along a, 19.8 along c and 22.7 along b, with a harmonic mean of 20.4.", "The remaining notes are on the crystal's structure and ground state.", "The magnetic order is undecided, since the lowest states are too close to rank with confidence. DFT often gives a metal weak moments that the real one lacks, so this one's may not be real."]}, "run_times": {"this_property": ["r²SCAN single point with band energies, 8 runs (12 atoms, 384 k-points, spin-polarised): from 41 s (bands at 60 k-points) to 2.1 min (bands at 320 k-points) on 16 vCPUs (AMD EPYC), summing to 11 min.", "BoltzTraP2, band interpolation and Boltzmann transport, 4 runs (12 atoms): from 4 s (16 bands, 60 irreducible k-points) to 9 s (18 bands, 972 irreducible k-points) on 4 vCPUs (Intel Xeon), summing to 23 s.", "Together these used 3.0 vCPU-hours."]}}